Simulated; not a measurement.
{"formula": "Rb3Mg2PuCl9", "space_group": "P-3m1", "property": "magnetic ground state among collinear orders", "method": {"name": "r²SCAN+U (U = 1 eV on Pu)", "program": "dft", "known_error": "Our tests don't give its error for the magnetic order of a compound of Np or Pu, and it can choose the wrong order, or give one to a crystal that really has none."}, "notes": ["The moments are spins alone, and a site's is that within a sphere whose radius is about 0.4 of its atom's shortest bond.", "The values with spin–orbit coupling rest on a further run, with no atom moved and the spins started along c. All the others leave it out. A small change in an actinide's spin doesn't show that the coupling matters little.", "In our tests, r²SCAN+U put plutonium's dihalides, Pu₂Cl₅ and Pu₂Br₅ 40 to 110 meV per atom below mixtures of the metal and the trihalide. That is doubtful, since a study of the phase diagram of Pu and PuCl₃ found no lower chloride (Los Alamos report LADC-5728).", "The moments on plutonium are the spins alone, without the orbital moment, which opposes the spin and is usually as large or larger. The real moments on plutonium, and their order, may be quite different, or they may vanish. With five 5f electrons plutonium's real moment is about 1 μB at most, and with six it is zero, so a larger spin here doesn't mean a larger real moment.", "The ground state's two gaps alone don't show whether spin–orbit coupling has inverted the bands.", "With spin–orbit coupling a gap in r²SCAN+U is usually too narrow, unless the bands are inverted, so it needn't be nearer the real one than the gap without."], "caution": "Some of these results are doubtful; see the notes after them.", "structure": {"cell": {"a": 7.315, "c": 9.158}, "sites": [["Rb", "1a", 0, 0, 0], ["Rb", "2d", "1/3", "2/3", 0.3134], ["Mg", "2d", "1/3", "2/3", 0.8462], ["Pu", "1b", 0, 0, 0.5], ["Cl", "3e", 0.5, 0, 0], ["Cl", "6i", 0.1753, 0.8247, 0.6874]], "relaxed_in": "r²SCAN+U (U = 1 eV on Pu)", "starting_structure": "a calculated one from the Alexandria database"}, "values": {"magnetic_order": "ferromagnetic", "kind_of_order_is_decided_in_this_method": false, "net_moment_μB_per_formula_unit": 6.0, "magnetisation_T": 0.16, "site_moments_μB": {"Pu": 5.45}, "with_spin_orbit": {"sizes_of_spin_moments_μB": {"Pu": 5.29}, "net_spin_moment_μB_per_formula_unit": 5.87}, "without_it_on_the_same_k_points": {"sizes_of_spin_moments_μB": {"Pu": 5.45}, "net_spin_moment_μB_per_formula_unit": 6.0}, "list_of_orders": [{"order": "parallel spins", "energy_meV_per_magnetic_atom": 0}, {"order": "spins opposed in none of the Pu–Pu pairs at 7.31 Å and all at 9.16 Å", "energy_meV_per_magnetic_atom": 0.0}, {"order": "spins opposed in 2/3 of the Pu–Pu pairs at 7.31 Å and all at 9.16 Å", "energy_meV_per_magnetic_atom": 0.6}, {"order": "spins opposed in 2/3 of the Pu–Pu pairs at 7.31 Å and none at 9.16 Å", "energy_meV_per_magnetic_atom": 0.7}]}, "ground_state": {"method": "r²SCAN+U", "program": "dft", "energy_above_hull_meV_per_atom": 32}, "notes_on_the_results": {"notes": ["By their coarse meshes of k-points, the list's energies can be several meV off.", "The magnetic order is undecided, since the lowest states are too close to rank with confidence. One of them has opposed spins and no net moment, and the values are for another. The spins lie 7.3 Å or more apart and hardly couple, so they would be paramagnetic at all but the lowest temperatures.", "This is the lowest state found from four collinear starts. The list's distances and energies, per Pu, are from rougher runs with fewer k-points, on the structure relaxed from parallel spins. With the full k-points, and relaxed only where that promised a gain, the best other state lies 0.1 meV per Pu higher. The gap depends on the order: in r²SCAN+U and on the same k-points, another state, with opposed spins and no net moment, has a gap that is 0.08 eV wider.", "An order of the f orbitals shifts atoms by up to 0.01 Å, which is averaged out in the structure that is given.", "The electrons with a U may settle in several states, and this is the lowest that a search found in this cell. The orbitals with a U have less symmetry than the starting structure, and the atoms were free to follow. A run that starts from free atoms' orbitals, with high parallel spins, ends instead in a metal. That lies 25 meV per atom above the lowest state that a search of the orbitals finds, with both on a starting guess that a learned potential had relaxed and DFT hadn't."]}}